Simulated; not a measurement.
{"formula": "AgGaS2", "space_group": "I-42d", "property": "an insulator's quasiparticle gap, as photoemission measures it", "method": {"name": "a repeat of G₀W₀, starting from the crystal as relaxed in r²SCAN", "program": "VASP 6.6.1", "settings": {"start": "r²SCAN"}, "as_run": ["G₀W₀ was repeated only on a coarser k-mesh and with the smaller bases, with no estimate of the repeat's own error. The corrections for finer meshes and for the largest basis are our DFT code's in both results, and are unchecked."], "by_quantity": ["band gap, least direct gap: G₀W₀ from r²SCAN"], "the_first_calculation_in_general": "One step of many-body perturbation theory corrects a starting functional's band edges for screened exchange and correlation. Excitons, phonons and spin–orbit coupling, which usually lower absorption edges, are left out. Started from r²SCAN it averaged 0.1 eV above 24 simple solids' measured gaps, and started from HSE06 0.3, scattering by 0.2. From r²SCAN, shallow filled d levels left gaps too narrow, by 1.4 eV in CuCl and 0.5 in ZnO, probably partly because our basis is incomplete. Our DFT code calculates the quasiparticle levels. Our own scripts extrapolate them in plane waves and k-points, interpolate the corrections onto the crystal's denser bands, and for heavy atoms may estimate spin–orbit coupling from its effect in r²SCAN."}, "notes": ["VASP repeated G₀W₀ from r²SCAN on the ground state's structure, with its own PAW files, on 16 k-points. VASP also repeated the runs that extrapolate the basis, up to a cutoff of 165 eV in the screening, on a coarse mesh. The corrections for finer meshes and higher cutoffs are our DFT code's."], "caution": "Some of these results are doubtful; see the notes after them.", "values": {"band_gap_by_G₀W₀_from_r²SCAN_in_eV": 2.42, "least_direct_gap_by_G₀W₀_from_r²SCAN_in_eV": 2.42, "excess_of_the_least_direct_gap_over_the_band_gap_by_G₀W₀_from_r²SCAN_in_eV": 0}, "structure": {"cell": {"a": 5.758, "c": 10.384}, "sites": [["Ag", "4a", 0, 0, 0], ["Ga", "4b", 0, 0, 0.5], ["S", "8d", 0.2894, 0.25, 0.125]], "relaxed_in": "r²SCAN", "starting_structure": "a measured one from the Crystallography Open Database"}, "notes_on_the_results": {"notes": ["Band gap by G₀W₀: 2.42 eV with VASP's runs in place of those of our DFT code, against 2.36 from our DFT code alone.", "G₀W₀ was repeated only on a coarser k-mesh and with the smaller bases, with no estimate of the repeat's own error. The corrections for finer meshes and for the largest basis are our DFT code's in both results, and are unchecked."]}, "run_times": {"this_calculation": ["VASP, G₀W₀@r²SCAN quasiparticle energies with their ground state, 4 runs (8 atoms): from 2.9 min (4 k-points, 480 bands, 105 eV screening cutoff) to 9.6 min (16 k-points, 448 bands, 100 eV screening cutoff) on 16 vCPUs, summing to 22 min."]}}